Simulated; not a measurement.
{"formula": "Cu3TaS4", "space_group": "P-43m", "property": "point defect", "of": {"defect": "Cl on S's site"}, "method": {"name": "r²SCAN supercell at one k-point, searched from several starting structures in PBEsol, corrected for its size, and set against HSE06's band edges", "program": "VASP 6.6.1, with our DFT code for the band edges and the permittivity, and pydefect 0.10.1 for the correction"}, "notes": ["The remaining notes are on the crystal's structure and ground state.", "r²SCAN puts Cu's and Ag's filled d levels too high, so such a compound's gap is typically 0.6 to 1.1 eV too narrow, and can close."], "caution": "Some of these results are doubtful; see the notes after them.", "values": {"host_band_gap_eV": 2.92, "stable_charges": [1, 0, -1], "transition_levels": [{"charges": "+1/0", "above_valence_band_eV": 1.93, "below_conduction_band_eV": 0.99}, {"charges": "0/-1", "above_valence_band_eV": 2.65, "below_conduction_band_eV": 0.27}], "formation_energy_with_fermi_level_at_valence_band_top_eV": {"+1": -0.06, "0": 1.88, "-1": 4.53}, "formation_energy_with_fermi_level_in_mid_gap_eV": 1.4, "growth_for_these_energies": {"favours_the_defect": "most", "chemical_potentials_from_elements_at_0_K_eV": {"Cl": -1.54, "S": -0.97}, "in_equilibrium_with": ["elemental Cu", "solid TaCl₅ from the Materials Project", "solid Cu₂Ta₃S₆ from the Materials Project"]}, "unpaired_electrons": {"+1": 0, "0": 1, "-1": 0}, "capture_of_a_carrier": {"charge_before": 0, "captures": "hole", "zero_phonon_line_eV": 1.93, "relaxation_energy_eV": 0.36, "mean_phonon_energy_meV": 24, "huang_rhys_factor": 15.0, "classical_barrier_to_nonradiative_capture_eV": 1.69, "emission_peak_if_radiative_eV": 1.57, "emission_width_at_300_K_eV": 0.33}}, "structure": {"cell": {"a": 5.493}, "sites": [["Cu", "3c", 0, 0.5, 0.5], ["Ta", "1b", 0.5, 0.5, 0.5], ["S", "4e", 0.2576, 0.2576, 0.2576]], "relaxed_in": "r²SCAN", "starting_structure": "a calculated one from the Materials Project"}, "ground_state": {"method": "r²SCAN", "program": "our DFT code", "energy_above_hull_meV_per_atom": 0, "magnetic_order": "none"}, "notes_on_the_results": {"notes": ["Charges from +1 to −1 were calculated, in a supercell of 48 atoms whose images lie 9.5 Å apart. There, at one mean-value k-point, away from Γ, VASP relaxed 13 defect structures with PBEsol, and then, with r²SCAN, the best at each charge that the defect held. A relaxation stops, often at its first step in the second functional, once it is predicted to gain under 4 meV more in the first or 8 meV in the second, and that gain is counted. One that runs out of steps may have up to 50 meV left. The size correction (after Kumagai and Oba) uses a static permittivity of 6.1.", "Aligned by the mean electrostatic potential, HSE06's valence-band top lies 0.64 eV below r²SCAN's, and its conduction-band bottom 0.18 eV above r²SCAN's, whose gap is 2.10 eV with the supercell's settings. These values leave out spin–orbit coupling, which narrows the ground state's gap by 0.05 eV. Unless it is said below, a deep level stays put while those edges move, so its depth changes by that edge's shift.", "At a charge of +1, it has 1 Ta at 2.34 Å and 3 Cu at 2.70 to 2.74 Å, where S had 1 Ta at 2.31 Å and 3 Cu at 2.36 Å. At a charge of 0, with one unpaired electron and 60% of the atoms' spin on one Ta, it has 1 Ta at 2.43 Å and 2 Cu at 2.45 to 2.49 Å, where S had 1 Ta at 2.31 Å and 3 Cu at 2.36 Å (of which 1 Cu is now 3.22 Å away), and lies 0.5 Å off the site. At a charge of −1, it has 2 Cu at 2.38 Å and 1 Ta at 2.58 Å, where S had 1 Ta at 2.31 Å and 3 Cu at 2.36 Å (of which 1 Cu is now 3.14 Å away), and lies 0.7 Å off the site.", "At a charge of 0 the defect can capture a hole from the valence-band top, which frees 1.93 eV. The atoms then move, by 4.3 amu^½ Å in mass-weighted distance, and give 0.36 eV to phonons, so the emission peaks at 1.57 eV. Of that relaxation, 0.02 eV is the correction for the cell's size, mostly for the ions' polarisation beyond it. The motion and its forces are only those within the cell. By the forces that set off that motion, the phonons' mean energy is 24 meV, and so the Huang–Rhys factor is 15. That makes the band 0.22 eV wide at half its height in the cold, and 0.33 eV at 300 K. The two states' parabolas cross 1.7 eV up, which is the classical barrier to capture without light. Any error in HSE06's gap passes into these energies. Stiff modes rule the phonons' mean energy, so the Huang–Rhys factor is a lower bound. In our tests in GaN, this method's emission peaks were 0.15 to 0.9 eV too low.", "Cl₂ is taken as no richer than at 1000 K and 1 bar, and all else is at 0 K. With the Fermi level less than 0.06 eV above the valence-band top its energy is below zero, so it would form until it had pushed the Fermi level back.", "Only the nearest neighbours are listed, so longer bonds may be left out. HSE06 often makes so wide a gap too narrow, by a few tenths of an eV or, in the widest, by over 2 eV, so levels may lie further from one edge or both than is given, and one just inside the true gap may be missed. The edges' error also passes into the formation energies of charged states, and of those with a shallow or localised carrier."], "on_the_method": {"known_error": "Twenty donors' levels were 0.15 eV from measured ones on average, but the seven deeper than 0.1 eV were 0.4 off and the worst 1.4; formation energies were 0.5 eV off for Schottky and Frenkel pairs, nearly all in halides, and a like calculation of neutral oxygen vacancies was 0.8 eV off."}}, "run_times": {"this_property": ["Our DFT code, r²SCAN single point (8 atoms, 54 k-points): 5 s on 4 vCPUs (AMD EPYC 9R45).", "Our DFT code, HSE06 single point with band energies (8 atoms, 54 k-points, bands at 4 k-points): 18 s on 16 vCPUs (AMD EPYC).", "Our DFT code, r²SCAN single point with band energies (8 atoms, 108 k-points, bands at 4 k-points): 3 s on 4 vCPUs (AMD EPYC).", "Our DFT code, r²SCAN DFPT Γ-point phonons, permittivity and Born charges with their ground state (8 atoms, 5×5×5 k-mesh, further k-points of its own for the field's response): 19 s on 16 vCPUs (AMD EPYC).", "pydefect, finite-size charge corrections, 15 runs: 2 s each on 4 vCPUs, summing to 30 s.", "Its runs, timed or not, include those on the perfect crystal, and any on an element, but not those behind its hull of competing phases."]}}